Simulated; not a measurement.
{"title": "The residual resistivity of RuAl (CsCl type) with Nb on sites of Al, 2.8 for each 100 of all its sites, which is 6% of its Al sites", "composition, at.%": {"Ru": 50.0, "Al": 47.2, "Nb": 2.8}, "the perfect crystal": "RuAl (CsCl type), Pm-3m (221)", "series": ["The residual resistivity of RuAl (CsCl type) with Nb on sites of Al", "The residual resistivity of RuAl (CsCl type) with defects, about 3 for each 100 of all the crystal's sites", "The residual resistivity of aluminides with Nb on sites of Al, about 3 for each 100 of all the crystal's sites"], "method": "The Kubo–Greenwood formula, summed by our own script on the levels and velocities of plane-wave PAW DFT in VASP 6.6.1, in r²SCAN, PBEsol and LDA, all on structures that PBEsol relaxed at 400 eV on 2×2×2 k-points. Each method has one self-consistent run on each cell, on 8 other inequivalent k-points, at 400 eV, with a Gaussian smearing of 0.1 eV and the PBE PAW datasets Al, Nb_pv and Ru. The runs have no spin, and no moments were tried. A periodic cell conducts perfectly by itself, so each one's conductivity, as a mean over directions, was summed with an added scattering rate η of 0.1 to 0.5 eV (a Lorentzian's half width), and fitted to 1/(ρ + aη) + cη. The result is the cells' mean ρ, and the extrapolation is our own. The atoms are at rest, so it leaves out phonons, as well as grain boundaries, surfaces, spin–orbit coupling and localisation beyond the cell.", "structures found by": "Three supercells of different shapes each had 106 Ru and 106 Al sites. In each, 6 random Al atoms were replaced by Nb. Each cell was shaken and relaxed on the learned potential PET-MAD, and PBEsol then relaxed its atoms and its cell. The disorder is frozen in, and wasn't annealed. We didn't calculate whether the crystal would hold so much, or would hold it in this form, so a real film may instead have other defects, clusters or a second phase.", "our tests": "We compared about 680 of our results with about 3 defects for each 100 sites, in PBEsol, with the dilute limit by another method and program, which they needn't match exactly. In hosts with ample carriers, about 530 defects with no spin gave a median of 0.99 times that limit, with four fifths between 0.78 and 1.22 times, and all between 0.3 and 2.5. Another 70 weak scatterers, whose limit is under 5 µΩ·cm, gave 0.8 to 2.3 times, and 34 that were run with spin 0.2 to 1.9. In semimetals and other hosts with few carriers, 46 gave 0.1 to 3.3 times. That leaves out the cases that we call unresolved and ten whose guests lay in another place, and no larger amount was compared. The functionals share these errors, so their spread is no bound on them.", "lab check": "This method narrowly passed its lab check on crystals. r²SCAN (or PBEsol, for three with moments) was off by a factor of 1.32 on average, where our limit for passing is 1.35, against the measured residual resistivities of 21 crystals with 2 to 26% of vacancies or solutes. It gave 0.6 to 1.3 times the measured value, but 3.5 times for one nitride whose perfect crystal is unstable. It put in the right order all ten pairs that differ only in amount, and whose measured values differ by over 20%. None had interstitials or exchanged atoms, and none was of NiAl, TiN, Ru, Mo, Rh or Ir.", "results": {"r²SCAN": {"the residual resistivity, in µΩ·cm": 12.6, "the same from each cell alone, µΩ·cm": [12.3, 12.1, 13.5], "the same from η of 0.2 to 0.6 eV, µΩ·cm": 13.7, "the same for the perfect crystal, which should give zero, µΩ·cm": 0.2, "states at the Fermi level, per eV and atom": 0.74, "the perfect crystal's states there": 0.78}, "PBEsol": {"the residual resistivity, in µΩ·cm": 12.8, "the same from each cell alone, µΩ·cm": [12.3, 12.4, 13.7], "the same from η of 0.2 to 0.6 eV, µΩ·cm": 13.8, "the same for the perfect crystal, which should give zero, µΩ·cm": 0.2, "states at the Fermi level, per eV and atom": 0.78, "the perfect crystal's states there": 0.81}, "LDA": {"the residual resistivity, in µΩ·cm": 12.9, "the same from each cell alone, µΩ·cm": [12.4, 12.4, 13.8], "the same from η of 0.2 to 0.6 eV, µΩ·cm": 13.9, "the same for the perfect crystal, which should give zero, µΩ·cm": 0.2, "states at the Fermi level, per eV and atom": 0.77, "the perfect crystal's states there": 0.81}}, "the methods' range, as % of their mean": 2, "the resistivity over the number of defects for each 100 of all the sites, µΩ·cm": {"r²SCAN": 4.5, "PBEsol": 4.5, "LDA": 4.6}, "the relaxed cells, in PBEsol": {"density, g/cm³": 8.19, "the perfect crystal's density, g/cm³": 8.06, "swelling over the perfect crystal with as many sites, % by volume (unsure by 0.5 points or more)": 1.2, "the largest principal strain of any cell against the perfect crystal, at equal volumes, % (unsure by up to 2 points)": 0.1, "rms move of the atoms from their sites, Å": 0.03, "shortest and typical distance from an atom of the first element to the nearest of the second, Å": {"Nb–Nb": [3.11, 4.71], "Nb–Al": [2.91, 2.97], "Nb–Ru": [2.58, 2.61], "Al–Al": [2.93, 2.96], "Al–Ru": [2.55, 2.57], "Ru–Ru": [2.9, 2.95]}}, "the first cell": {"vectors, Å": [[-0.002, -11.953, 5.979], [2.987, -5.977, -11.96], [14.938, 2.99, 2.989]], "atoms, Å": [["Al", 4.45, -10.48, -7.5], ["Al", 4.48, -16.42, -4.5], ["Al", 4.46, -13.46, -4.49], ["Al", 4.47, -13.45, -1.49], ["Al", 4.46, -10.47, -4.47], ["Al", 4.45, -10.47, -1.47], ["Al", 4.47, -10.46, 1.48], ["Al", 4.47, -10.45, 4.48], ["Al", 4.47, -7.47, -4.48], ["Al", 4.47, -7.48, -1.45], ["Al", 4.46, -7.45, 1.48], ["Al", 4.46, -7.47, 4.46], ["Al", 4.47, -4.46, -7.51], ["Al", 4.47, -4.46, -4.47], ["Al", 4.47, -4.46, -1.46], ["Al", 4.5, -4.5, 1.48], ["Al", 7.48, -10.48, -7.49], ["Al", 4.47, -13.46, 1.48], ["Al", 4.48, -1.48, -1.47], ["Al", 4.46, -1.53, 1.49], ["Al", 7.46, -16.41, -4.51], ["Al", 7.43, -13.44, -4.49], ["Al", 7.45, -13.45, -1.48], ["Al", 7.47, -10.47, -1.47], ["Al", 7.47, -10.46, 1.48], ["Al", 7.47, -7.47, -7.49], ["Al", 7.47, -7.46, -1.47], ["Al", 7.47, -7.46, 1.48], ["Al", 7.5, -7.48, 4.46], ["Al", 10.48, -13.44, -4.49], ["Al", 7.48, -4.46, -7.49], ["Al", 7.48, -4.45, -4.45], ["Al", 7.47, -4.47, -1.48], ["Al", 7.47, -4.48, 1.49], ["Al", 7.49, -4.49, 4.46], ["Al", 7.45, -13.44, 1.5], ["Al", 7.47, -1.5, -1.49], ["Al", 7.47, -1.51, 1.5], ["Al", 10.48, -7.46, -7.5], ["Al", 7.47, -10.45, 7.47], ["Al", 10.48, -13.45, -1.47], ["Al", 10.48, -10.47, -4.48], ["Al", 10.48, -10.47, -1.47], ["Al", 10.47, -10.46, 1.48], ["Al", 10.47, -10.46, 4.49], ["Al", 10.47, -7.47, -4.48], ["Al", 10.48, -7.45, -1.47], ["Al", 10.48, -7.45, 1.47], ["Al", 10.47, -7.46, 4.48], ["Al", 13.48, -13.41, -4.49], ["Al", 10.47, -4.47, -4.48], ["Al", 10.48, -4.45, -1.47], ["Al", 10.46, -4.48, 1.49], ["Al", 10.45, -4.48, 4.48], ["Al", 10.48, -1.5, -4.49], ["Al", 10.48, -1.5, -1.49], ["Al", 10.5, -1.53, 1.49], ["Al", 13.46, -7.49, -7.48], ["Al", 10.48, 1.5, 1.49], ["Al", 13.46, -13.43, -1.5], ["Al", 13.44, -10.45, -4.49], ["Al", 13.44, -10.46, -1.5], ["Al", 13.42, -10.44, 1.48], ["Al", 13.43, -10.44, 4.49], ["Al", 13.46, -7.49, -4.47], ["Al", 13.45, -7.47, -1.5], ["Al", 13.44, -7.47, 1.49], ["Al", 13.44, -7.48, 4.48], ["Al", 13.44, -7.47, 7.47], ["Al", 13.46, -4.49, -7.48], ["Al", 13.45, -4.51, -4.49], ["Al", 13.44, -4.49, -1.5], ["Al", 13.43, -4.51, 1.52], ["Al", 13.44, -4.49, 4.48], ["Al", 16.43, -10.46, -4.49], ["Al", 13.46, -1.48, -4.48], ["Al", 13.43, -1.49, -1.5], ["Al", 13.43, -1.49, 1.51], ["Al", 13.42, -1.51, 4.46], ["Al", 13.42, 1.52, 1.52], ["Al", 16.41, -4.48, -7.49], ["Al", 16.41, -13.42, -1.52], ["Al", 16.43, -10.46, -1.49], ["Al", 16.42, -10.45, 1.48], ["Al", 1.49, -13.43, 1.5], ["Al", 16.42, -7.48, -4.48], ["Al", 16.42, -7.49, -1.48], ["Al", 1.49, -10.46, -1.49], ["Al", 1.49, -10.46, 1.49], ["Al", 1.49, -10.47, 4.48], ["Al", 16.42, -4.49, -4.5], ["Al", 16.42, -4.49, -1.48], ["Al", 1.49, -7.48, -1.49], ["Al", 1.49, -7.47, 1.49], ["Al", 4.45, -13.47, -7.5], ["Al", 16.41, -1.48, -4.49], ["Al", 1.48, -4.48, -1.48], ["Al", 1.48, -4.5, 1.48], ["Al", 1.49, -1.48, -1.48], ["Al", 4.47, -7.47, -10.48], ["Nb", 4.47, -7.48, -7.52], ["Nb", 7.49, -10.54, -4.47], ["Nb", 7.47, -10.46, 4.47], ["Nb", 7.46, -7.42, -4.45], ["Nb", 10.48, -4.46, -7.5], ["Nb", 1.47, -4.47, -4.46], ["Ru", 14.92, -2.99, 5.97], ["Ru", 17.92, -14.93, -2.98], ["Ru", 2.98, -14.94, -5.99], ["Ru", 2.97, -14.94, -3.0], ["Ru", 2.98, -11.96, -5.98], ["Ru", 2.98, -11.96, -2.99], ["Ru", 2.97, -11.96, 0.0], ["Ru", 2.99, -11.96, 2.99], ["Ru", 2.95, -8.99, -9.01], ["Ru", 2.96, -8.99, -5.96], ["Ru", 2.99, -8.96, -2.98], ["Ru", 2.97, -8.97, 0.01], ["Ru", 2.98, -8.97, 2.98], ["Ru", 2.95, -5.95, -9.0], ["Ru", 2.98, -5.97, -5.98], ["Ru", 3.01, -5.99, -2.96], ["Ru", 2.97, -5.97, 0.0], ["Ru", 2.98, -5.97, 2.99], ["Ru", 2.99, -2.97, -6.0], ["Ru", 3.0, -2.96, -2.96], ["Ru", 2.98, -2.99, 0.01], ["Ru", 2.99, 0.01, 0.01], ["Ru", 5.97, -14.93, -5.99], ["Ru", 5.97, -14.94, -2.99], ["Ru", 5.94, -11.97, -6.01], ["Ru", 5.94, -11.97, -2.96], ["Ru", 5.97, -11.95, 0.0], ["Ru", 5.94, -11.97, 2.97], ["Ru", 5.99, -9.0, -8.99], ["Ru", 5.97, -9.0, -5.99], ["Ru", 5.95, -8.97, -2.96], ["Ru", 5.97, -8.97, 0.0], ["Ru", 5.95, -8.94, 2.96], ["Ru", 5.96, -8.93, 5.99], ["Ru", 6.0, -5.95, -9.0], ["Ru", 5.97, -5.93, -5.99], ["Ru", 5.94, -5.94, -2.96], ["Ru", 5.98, -5.97, -0.01], ["Ru", 5.98, -5.99, 2.99], ["Ru", 5.97, -3.0, -5.98], ["Ru", 5.97, -2.98, -2.98], ["Ru", 5.98, -2.99, 0.0], ["Ru", 5.97, -2.99, 2.99], ["Ru", 5.96, -0.02, 0.03], ["Ru", 8.95, -14.9, -3.02], ["Ru", 9.0, -11.99, -6.01], ["Ru", 8.99, -11.99, -2.96], ["Ru", 8.96, -11.96, 0.0], ["Ru", 8.99, -11.98, 2.97], ["Ru", 8.99, -8.97, -6.0], ["Ru", 9.0, -8.97, -2.95], ["Ru", 8.97, -8.96, 0.0], ["Ru", 9.0, -8.94, 2.96], ["Ru", 9.0, -8.94, 6.0], ["Ru", 8.94, -5.99, -9.0], ["Ru", 8.97, -5.97, -5.98], ["Ru", 9.0, -5.94, -2.96], ["Ru", 8.97, -5.97, 0.0], ["Ru", 8.97, -5.98, 2.98], ["Ru", 8.95, -2.97, -5.96], ["Ru", 8.97, -2.98, -2.98], ["Ru", 8.97, -2.98, 0.0], ["Ru", 8.97, -2.99, 2.98], ["Ru", 8.99, -0.02, 0.02], ["Ru", 11.99, -14.92, -3.02], ["Ru", 11.95, -11.95, -5.99], ["Ru", 11.95, -11.96, -2.99], ["Ru", 11.96, -11.96, 0.0], ["Ru", 11.95, -11.95, 2.99], ["Ru", 11.95, -8.96, -5.99], ["Ru", 11.95, -8.97, -2.98], ["Ru", 11.95, -8.96, -0.01], ["Ru", 11.94, -8.96, 2.98], ["Ru", 11.95, -8.96, 5.98], ["Ru", 11.99, -6.0, -9.0], ["Ru", 11.98, -6.0, -5.96], ["Ru", 11.95, -5.97, -2.99], ["Ru", 11.96, -5.97, 0.0], ["Ru", 11.95, -5.98, 2.99], ["Ru", 11.96, -5.97, 5.97], ["Ru", 11.99, -2.97, -5.96], ["Ru", 11.96, -2.99, -3.0], ["Ru", 11.97, -2.99, 0.01], ["Ru", 11.95, -3.01, 2.99], ["Ru", 11.96, 0.0, 0.0], ["Ru", 11.94, 0.0, 2.99], ["Ru", 14.93, -14.93, -2.99], ["Ru", 14.94, -11.94, -3.0], ["Ru", 14.93, -11.94, 0.0], ["Ru", 14.91, -11.92, 2.97], ["Ru", 14.94, -8.97, -5.98], ["Ru", 14.94, -8.97, -2.99], ["Ru", 14.93, -8.97, 0.0], ["Ru", 14.93, -8.97, 2.99], ["Ru", 14.93, -8.97, 5.98], ["Ru", 14.94, -5.99, -5.99], ["Ru", 14.94, -5.98, -2.99], ["Ru", 14.93, -5.98, 0.0], ["Ru", 14.93, -5.98, 3.0], ["Ru", 14.93, -5.98, 5.97], ["Ru", 14.94, -2.98, -5.98], ["Ru", 14.92, -3.01, -3.01], ["Ru", 14.91, -3.01, 0.03], ["Ru", 14.93, -2.99, 2.98], ["Ru", 14.9, 0.03, 0.03], ["Ru", 14.93, 0.0, 2.99]]}, "run_times": ["relaxations with the learned potential PET-MAD, and not DFT, 4 runs (212 atoms): 16 to 30 s each on 4 vCPUs (AMD EPYC, Intel Xeon).", "PBEsol relaxation, in VASP, 4 runs (212 atoms): 563 to 1,318 s each on 32 vCPUs (AMD EPYC, Intel Xeon).", "r²SCAN single point with optical matrix elements, in VASP, 6 runs (212 atoms): 1,900 to 3,137 s each on 32 vCPUs (AMD EPYC).", "PBEsol single point with optical matrix elements, in VASP, 6 runs (212 atoms): 965 to 3,191 s each on 32 vCPUs (AMD EPYC, Intel Xeon).", "LDA single point with optical matrix elements, in VASP, 6 runs (212 atoms): 1,807 to 3,490 s each on 32 vCPUs (AMD EPYC, Intel Xeon)."]}